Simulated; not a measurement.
{"material": "amorphous SiO₂/largely crystalline HfO₂ with an oxide layer of 75% Ba and 25% Ti", "family": "dipole layers between amorphous silica and largely crystalline hafnia", "design": {"dopant": "Ba", "codopant": "Ti", "share": 25}, "added_cations_1e14_per_cm2": {"Ba": 5.44, "Ti": 1.81}, "method": "Learned potentials made this structure. NEP89 quenched the two films, and PET-MAD relaxed them, and then, with every mass set to 25 u, melted the middle of the stack at 5000 K, held it at 3200 K for 4.5 ps, cooled it to 1400 K in 9 ps and then to 100 K, and relaxed it. r²SCAN at 500 eV (PAW, Γ point, dipole correction) then relaxed it for up to 12 steps, towards 0.12 eV/Å. Atoms tagged 0 stayed where the potentials put them, and those tagged 2 moved as one body. The undoped stacks' and crystalline oxides' values were calculated beforehand in the DFT code, with the same PAW files. A threshold shift is the vacuum step of a blank, which is the same stack with a layer of HfO₂, less this stack's.", "check_against_measurements": "This method missed its check: for six elements, differences between mean shifts were 0.32 V off, where 0.25 was allowed and predicting no change gives 0.44. That supports a large change's direction, and not its size. The other quantities are unchecked. No measured shift was compared for Ba. Measured with Ti alone, in other stacks: about +0.25 V for 1 nm of its oxide (Maeng et al., Applied Physics Letters 96, 082905, 2010).", "limits": "There is no silicon channel, gate metal or fixed charge, and the layer was put at the interface by hand. The potentials have no explicit long-range electrostatics. PET-MAD's energies favour large dipoles more than r²SCAN's do, so it probably exaggerates differences between layers. The slab's free faces can set its gap. The melt's height is fixed by an assumed volume for each oxide, which the added thickness mostly repeats.", "note": "This is one small glass. Its step scatters from glass to glass by 0.6 to 1.2 V, depending on the layer, so only the mean of many is a prediction. A state's shares are as the DFT code divides it among the atoms, and another division would give other shares.", "zero_of_the_shifts": "The blank only adds HfO₂ to HfO₂, which should shift nothing, yet its vacuum step lies 0.26 ± 0.05 V from that of the stack with no layer, for an unknown cause. So the zero of these shifts is unsure by about that much, and those from the blank were mostly more negative than the measured ones.", "threshold_shift_of_all_cells_V": {"mean": -1.033, "standard_error": 0.081, "cells": 127, "mean_from_the_stack_with_no_layer": -0.768}, "r2SCAN": {"vacuum_step_hafnia_less_silica_eV": 1.776, "slab_gap_eV": 3.27, "highest_filled_state_shares": {"Si": 0.0, "O": 0.95, "Hf": 0.04, "Ba": 0.0, "Ti": 0.0}, "lowest_empty_state_shares": {"Si": 0.32, "O": 0.65, "Hf": 0.0, "Ba": 0.02, "Ti": 0.0}, "threshold_shift_V": -2.172, "largest_force_left_eV_per_angstrom": 0.087, "dopants": {"Ba": {"effective_coordination_number": 5.59, "oxygen_bond_angstrom": 2.698, "share_of_its_oxygens_on_Si": 0.48, "share_of_its_oxygens_on_Hf": 0.62}, "Ti": {"effective_coordination_number": 3.95, "oxygen_bond_angstrom": 1.851, "share_of_its_oxygens_on_Si": 0.12, "share_of_its_oxygens_on_Hf": 0.62}}, "Si_O_Si_bridges": 42, "oxygens_on_one_Si": 11, "O_O_bonds": 0}, "structure_from_the_learned_potentials": {"cell_angstrom": [10.5, 10.5, 31.0], "elements": "Si O O Si Si Si Si O O Si Si O Si O O O O O O Si O O Si O O O O Si O Si O Si O O O O O O Si O O O Si O Si O Si Si O Si O Si Si O O Si O O O O O O O Si O Si O O O O O O O O O O Hf O O O O O O Hf Hf O Hf Hf Hf Hf O Hf O O Hf Hf Hf O O O O O O Hf Hf O O O O O O O Hf O O Hf O O O O O Hf O Hf O O O O O O O Hf O Hf O Hf Hf O O O Hf O Hf Hf O O Ba O O Ti O O O O Ba Ba Ba Ba Ti Ba O O", "tags": "111001111100101010001101100110101000101010111000011100101001101101110101111211211211111112111211211121221121112122111221211122121221121121112211111111111111111111", "positions_angstrom": [[4.185, 8.252, 14.824], [2.46, 2.356, 12.701], [4.571, 9.795, 15.115], [3.596, 3.694, 6.848], [5.059, 10.08, 8.668], [6.638, 6.376, 14.094], [1.074, 5.507, 14.899], [9.633, 10.106, 12.505], [3.58, 4.789, 13.276], [1.971, 7.478, 12.662], [6.963, 6.134, 8.435], [6.933, 4.547, 8.726], [0.233, 9.912, 11.383], [4.485, 0.013, 5.458], [3.914, 2.644, 14.792], [4.47, 0.942, 7.972], [1.235, 0.658, 11.238], [0.477, 1.61, 8.115], [4.698, 9.013, 7.52], [1.615, 8.083, 7.307], [5.967, 10.232, 12.681], [10.292, 5.832, 9.591], [4.222, 6.594, 6.801], [0.401, 4.412, 11.89], [8.149, 3.52, 10.942], [10.227, 4.294, 7.457], [6.672, 10.283, 8.834], [4.81, 9.647, 11.756], [3.462, 4.156, 10.784], [5.058, 1.201, 6.455], [5.443, 7.442, 14.191], [3.952, 9.093, 6.056], [9.941, 10.17, 9.918], [4.401, 7.62, 5.52], [2.312, 8.982, 6.098], [0.42, 6.954, 7.234], [2.761, 6.56, 11.566], [8.428, 6.353, 7.733], [4.18, 3.068, 9.84], [5.656, 6.439, 7.543], [2.994, 8.161, 13.705], [4.059, 3.789, 8.396], [2.685, 1.182, 11.632], [3.36, 1.743, 10.268], [7.234, 3.314, 9.679], [4.502, 2.638, 6.004], [7.608, 0.792, 7.936], [0.862, 3.185, 7.932], [8.03, 2.126, 8.807], [6.259, 6.922, 11.337], [1.06, 8.523, 11.783], [0.541, 4.665, 10.4], [9.959, 5.845, 7.974], [2.048, 3.235, 6.832], [5.165, 8.073, 11.597], [10.395, 0.1, 8.369], [6.926, 6.986, 9.847], [1.39, 3.783, 9.359], [3.802, 5.15, 6.2], [4.586, 9.907, 10.149], [3.456, 10.4, 12.266], [8.996, 0.065, 7.506], [1.018, 6.538, 13.594], [3.812, 5.331, 11.785], [0.916, 9.347, 8.108], [2.914, 3.412, 13.832], [5.756, 2.706, 10.104], [5.35, 5.597, 11.408], [6.688, 1.162, 6.62], [6.221, 4.832, 14.047], [2.917, 7.122, 7.716], [7.325, 6.784, 12.58], [3.659, 7.462, 21.956], [1.454, 3.696, 20.906], [9.32, 10.382, 20.863], [6.831, 0.311, 25.542], [5.83, 3.321, 15.444], [2.663, 10.215, 19.08], [8.761, 6.087, 23.902], [4.029, 2.241, 21.429], [3.981, 2.264, 18.65], [10.025, 4.047, 23.161], [0.379, 1.294, 18.23], [9.028, 7.268, 19.474], [3.526, 5.889, 17.381], [4.729, 4.381, 16.785], [2.979, 8.482, 20.309], [5.475, 6.726, 20.81], [0.219, 2.4, 22.118], [5.358, 5.887, 24.412], [9.213, 7.672, 21.703], [5.643, 2.503, 22.707], [4.892, 8.366, 19.714], [3.671, 9.478, 24.37], [7.313, 10.015, 20.839], [10.393, 5.989, 22.578], [7.697, 7.665, 23.196], [3.68, 10.111, 21.565], [6.836, 3.679, 18.514], [6.128, 0.603, 19.694], [6.743, 4.888, 25.386], [10.402, 6.195, 17.99], [0.463, 7.588, 23.666], [5.591, 9.93, 24.352], [4.978, 3.904, 19.208], [6.552, 8.408, 21.706], [7.505, 2.754, 23.452], [6.249, 6.135, 22.679], [7.798, 3.674, 15.956], [1.095, 8.702, 20.978], [2.083, 2.55, 23.287], [10.036, 5.571, 20.501], [2.835, 0.622, 23.115], [6.156, 7.958, 24.522], [7.915, 6.661, 17.892], [8.703, 5.256, 16.792], [4.198, 4.969, 20.846], [6.476, 0.343, 22.735], [4.717, 4.174, 23.389], [7.407, 6.036, 20.337], [3.604, 6.618, 24.914], [2.954, 4.132, 22.238], [5.002, 5.964, 18.789], [0.565, 10.484, 19.638], [8.639, 9.344, 23.813], [9.983, 0.879, 23.257], [1.335, 0.905, 21.284], [8.996, 2.474, 25.492], [2.342, 4.548, 18.329], [1.932, 5.713, 22.88], [4.551, 1.364, 23.938], [0.601, 4.368, 19.203], [10.026, 5.338, 15.264], [8.273, 1.003, 24.373], [10.394, 8.7, 18.66], [10.322, 9.38, 22.54], [8.397, 4.13, 24.587], [6.351, 3.356, 20.925], [9.383, 2.798, 20.658], [7.805, 8.854, 19.324], [2.554, 7.746, 23.67], [1.55, 9.677, 23.418], [7.997, 4.114, 20.067], [4.178, 0.822, 20.006], [1.586, 3.974, 14.604], [0.91, 8.814, 16.136], [6.203, 8.475, 17.414], [7.555, 10.042, 15.38], [5.836, 1.444, 16.259], [0.987, 7.709, 17.482], [4.013, 7.539, 16.252], [2.475, 7.4, 18.574], [1.848, 6.175, 16.12], [9.358, 3.917, 18.261], [8.741, 3.905, 13.39], [9.444, 8.509, 14.484], [2.682, 1.085, 16.688], [8.252, 1.545, 17.559], [6.18, 0.427, 14.716], [7.762, 0.887, 11.493], [6.789, 2.001, 13.909], [7.734, 6.602, 15.237]]}, "structure_after_r2SCAN": {"cell_angstrom": [10.5, 10.5, 31.0], "elements": "Si O O Si Si Si Si O O Si Si O Si O O O O O O Si O O Si O O O O Si O Si O Si O O O O O O Si O O O Si O Si O Si Si O Si O Si Si O O Si O O O O O O O Si O Si O O O O O O O O O O Hf O O O O O O Hf Hf O Hf Hf Hf Hf O Hf O O Hf Hf Hf O O O O O O Hf Hf O O O O O O O Hf O O Hf O O O O O Hf O Hf O O O O O O O Hf O Hf O Hf Hf O O O Hf O Hf Hf O O Ba O O Ti O O O O Ba Ba Ba Ba Ti Ba O O", "tags": "111001111100101010001101100110101000101010111000011100101001101101110101111211211211111112111211211121221121112122111221211122121221121121112211111111111111111111", "positions_angstrom": [[4.297, 8.476, 14.872], [2.554, 2.461, 12.818], [4.66, 10.027, 15.143], [3.596, 3.694, 6.848], [5.059, 10.08, 8.668], [6.689, 6.598, 14.13], [1.174, 5.709, 15.001], [9.674, 10.085, 12.539], [3.624, 4.907, 13.275], [2.077, 7.634, 12.728], [6.963, 6.134, 8.435], [6.933, 4.547, 8.726], [0.296, 9.99, 11.429], [4.485, 0.013, 5.458], [3.982, 2.891, 14.921], [4.47, 0.942, 7.972], [1.22, 0.814, 11.376], [0.477, 1.61, 8.115], [4.698, 9.013, 7.52], [1.615, 8.083, 7.307], [5.99, 10.457, 12.627], [10.305, 5.835, 9.583], [4.222, 6.594, 6.801], [0.472, 4.484, 11.907], [8.244, 3.603, 10.902], [10.227, 4.294, 7.457], [6.672, 10.283, 8.834], [4.861, 9.786, 11.732], [3.499, 4.331, 10.746], [5.058, 1.201, 6.455], [5.539, 7.712, 14.146], [3.952, 9.093, 6.056], [10.025, 10.234, 9.944], [4.401, 7.62, 5.52], [2.312, 8.982, 6.098], [0.42, 6.954, 7.234], [2.878, 6.741, 11.62], [8.428, 6.353, 7.733], [4.205, 3.164, 9.886], [5.656, 6.439, 7.543], [3.077, 8.336, 13.78], [4.059, 3.789, 8.396], [2.706, 1.298, 11.721], [3.37, 1.866, 10.35], [7.27, 3.336, 9.692], [4.502, 2.638, 6.004], [7.608, 0.792, 7.936], [0.862, 3.185, 7.932], [8.03, 2.126, 8.807], [6.335, 7.019, 11.343], [1.19, 8.648, 11.789], [0.538, 4.665, 10.404], [9.959, 5.845, 7.974], [2.048, 3.235, 6.832], [5.322, 8.237, 11.56], [10.395, 0.1, 8.369], [6.971, 7.001, 9.831], [1.39, 3.783, 9.359], [3.802, 5.15, 6.2], [4.503, 9.951, 10.122], [3.486, 10.49, 12.272], [8.996, 0.065, 7.506], [1.112, 6.695, 13.652], [3.863, 5.466, 11.8], [0.916, 9.347, 8.108], [2.965, 3.575, 13.917], [5.78, 2.783, 10.157], [5.406, 5.714, 11.446], [6.688, 1.162, 6.62], [6.217, 5.065, 14.122], [2.917, 7.122, 7.716], [7.402, 6.883, 12.584], [3.901, 7.744, 22.056], [1.736, 3.99, 21.046], [9.539, 10.693, 20.991], [7.091, 0.604, 25.671], [5.917, 3.576, 15.547], [2.894, 10.52, 19.204], [9.021, 6.381, 24.031], [4.274, 2.519, 21.589], [4.214, 2.564, 18.781], [10.285, 4.34, 23.29], [0.545, 1.509, 18.308], [9.222, 7.544, 19.577], [3.671, 6.153, 17.501], [4.895, 4.62, 16.917], [3.203, 8.784, 20.419], [5.701, 7.02, 20.955], [0.504, 2.704, 22.274], [5.619, 6.181, 24.541], [9.459, 7.955, 21.831], [5.897, 2.799, 22.852], [5.119, 8.649, 19.836], [3.932, 9.772, 24.499], [7.535, 10.304, 20.962], [10.649, 6.289, 22.713], [7.958, 7.959, 23.325], [3.913, 10.391, 21.678], [7.075, 4.049, 18.595], [6.352, 0.873, 19.79], [7.003, 5.182, 25.515], [10.552, 6.469, 18.099], [0.723, 7.882, 23.795], [5.851, 10.223, 24.481], [5.211, 4.218, 19.299], [6.8, 8.691, 21.825], [7.765, 3.047, 23.581], [6.511, 6.424, 22.795], [7.893, 3.914, 16.005], [1.329, 9.014, 21.094], [2.343, 2.844, 23.416], [10.285, 5.88, 20.623], [3.095, 0.916, 23.244], [6.417, 8.251, 24.651], [8.11, 7.0, 17.931], [8.806, 5.474, 16.937], [4.492, 5.23, 20.978], [6.736, 0.636, 22.864], [4.977, 4.468, 23.518], [7.634, 6.297, 20.413], [3.865, 6.912, 25.043], [3.219, 4.434, 22.381], [5.173, 6.264, 18.874], [0.77, 10.764, 19.78], [8.9, 9.638, 23.942], [10.244, 1.172, 23.386], [1.578, 1.208, 21.388], [9.256, 2.768, 25.62], [2.507, 4.832, 18.479], [2.192, 6.007, 23.008], [4.812, 1.658, 24.067], [0.775, 4.592, 19.383], [10.123, 5.593, 15.388], [8.533, 1.296, 24.502], [10.615, 8.975, 18.808], [10.576, 9.676, 22.69], [8.657, 4.423, 24.716], [6.624, 3.569, 21.017], [9.761, 3.164, 20.705], [8.025, 9.146, 19.436], [2.815, 8.039, 23.799], [1.81, 9.971, 23.547], [8.226, 4.381, 20.198], [4.403, 1.136, 20.142], [1.625, 4.16, 14.652], [1.025, 9.02, 16.229], [6.33, 8.749, 17.568], [7.667, 10.303, 15.388], [5.954, 1.677, 16.333], [1.134, 7.958, 17.614], [4.203, 7.739, 16.29], [2.675, 7.704, 18.653], [2.016, 6.354, 16.182], [9.545, 4.173, 18.346], [8.755, 4.251, 13.437], [9.542, 8.668, 14.668], [2.821, 1.351, 16.862], [8.394, 1.799, 17.669], [6.261, 0.677, 14.79], [7.904, 1.059, 11.68], [6.847, 2.228, 13.937], [7.799, 6.8, 15.255]]}, "run_times": ["melt and quench of 2 cells with the learned potential PET-MAD, 64 runs (162 atoms): 2,388 to 5,431 s each on 4 vCPUs (AMD EPYC, Intel Xeon).", "r²SCAN relaxation, 127 runs (162 atoms): 102 to 823 s each on 16 vCPUs (AMD EPYC, Intel Xeon).", "HSE06 single point, 4 runs (162 atoms): 502 to 1,070 s each on 16 vCPUs (AMD EPYC, Intel Xeon)."]}